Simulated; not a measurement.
{"formula": "Rb2UI2Br4", "space_group": "C2/m", "property": "refractive index and optical absorption", "method": {"name": "r²SCAN+U by independent particles, moved to HSE06's gap, without excitons, local fields, phonons or spin–orbit coupling", "program": "dft", "known_error": "We have no test on magnets, and in our tests on 54 other crystals with direct gaps over 1.2 eV, it missed the refractive index measured below the gap by 3% on average."}, "notes": ["Spin–orbit coupling, which is left out, splits a partly filled f shell, and may change the gap and this spectrum markedly.", "The onsets share the error of HSE06's gap. We have no test on such magnets, and in our tests on four magnetic dioxides of actinides HSE06 missed the measured gap by 0.3 eV on average.", "Coordinates of k are in the reciprocal axes of the conventional cell.", "The remaining notes are on the crystal's structure and ground state.", "The ground state's moments on uranium are the spins alone, without the orbital moments that spin–orbit coupling brings. The real moments on uranium, and their order, may be quite different, or they may vanish.", "In our tests on UO₂, CeO₂ and CeF₃, the gap in r²SCAN+U was about 1 to 3 eV too narrow (against the measured gaps in Chen and Kaltsoyannis, J. Phys. Chem. C 126, 11426, 2022; Lukens et al., Chemical Science, 2023; and Itoh et al., Journal of Luminescence, 2009).", "r²SCAN+U can choose the wrong magnetic order, or give one to a crystal that really has none."], "caution": "Some of these results are doubtful; see the notes after them.", "structure": {"cell": {"a": 14.244, "b": 7.847, "c": 8.024, "beta": 123.81}, "sites": [["Rb", "4i", 0.2487, 0, 0.786], ["U", "2a", 0, 0, 0], ["I", "4i", 0.2527, 0, 0.3258], ["Br", "8j", 0.0374, 0.2482, 0.797]], "relaxed_in": "r²SCAN+U (U = 1 eV on uranium)", "starting_structure": "a calculated one from the Alexandria database"}, "values": {"refractive_index_at_long_wavelengths": 1.8, "electronic_permittivity": 3.23, "refractive_index_at_589_nm": 1.85, "refractive_index_at_589_nm_by_polarisation": {"at 9° from b": 1.83, "at 9° from c": 1.83, "perpendicular to the bc plane": 1.88}, "birefringence_at_long_wavelengths": 0.036, "birefringence_at_589_nm": 0.046, "abbe_number": 21, "onset_of_direct_absorption_at_1_per_μm_eV": 3.03, "onset_above_band_gap_eV": 0.14, "onset_of_direct_absorption_at_10_per_μm_eV": 4.78, "direct_absorption_at_589_nm_per_μm": 0, "efficiency_of_an_ideal_solar_cell_0.5_μm_thick_by_direct_absorption_percent": 2.8}, "ground_state": {"method": "r²SCAN+U", "program": "dft", "energy_above_hull_meV_per_atom": 6, "magnetic_order": "ferromagnetic", "kind_of_order_is_decided_in_this_method": false}, "notes_on_the_results": {"notes": ["Every transition is moved up by 1.27 eV, which makes the least direct gap 2.92 eV, as in HSE06. The band gap in HSE06 is 2.89 eV, and without phonons nothing is absorbed between the two.", "The transition across r²SCAN+U's least direct gap, at the zone-boundary point k = (1, 0, −0.5), is forbidden or nearly so: its Kane energy 2|p|²/m is under 0.01 eV. The first transition at that point whose mean Kane energy is 1 eV or more lies 2.91 eV higher.", "Some polarisation reaches 1 per μm at 3.00 eV, but from 3.31 to 3.52 eV none does, and only at 3.63 eV do they all. The first polarisation lies at 30° from a and the last at 14° from b, 60° apart. In between, the strongest absorption falls back to 0.10 per μm, at 3.36 eV.", "Up to 10 eV, the mean ε₂, smoothed by 0.1 eV, has peaks of 1.8 at 5.3 eV, 2.8 at 6.3 eV, 3.1 at 7.3 eV and 4.2 at 8.5 eV.", "Sunlight (AM1.5G) offers 2.5 mA/cm² above the band gap of 2.89 eV, of which a film 500 nm thick on a mirror, with no reflection at its front, absorbs 1.2. With only the radiative loss of a perfect absorber with that gap, a film's efficiency would be 2.8%.", "In a magnet one shift for all transitions is crude, and those within an ion's own shell, which colour many such crystals, are missing. Its magnetic order, with its orbitals, has less symmetry than the given structure, and so adds to any difference between polarisations. Domains, or warmth, would average that part out. With uranium, spin–orbit coupling could lower the edge by anything from almost nothing to about 1.2 eV, and no value from this spectrum is corrected for that. If p, d or f levels of uranium and I form a band edge, spin–orbit coupling mixes them, which can brighten a weak or forbidden transition, though not one that parity forbids, and can shrink the spread between polarisations. r²SCAN+U misplaces the f levels of uranium, so the transitions from or to them are unreliable.", "A weaker band lies below the main absorption, and the onset at 1 per μm may be either's.", "The remaining notes are on the crystal's structure and ground state.", "The magnetic order is undecided, since the lowest states are too close to rank with confidence. The spins lie 7.8 Å or more apart and hardly couple, so they would be paramagnetic at all but the lowest temperatures.", "An order of the f orbitals strains the crystal by up to 0.8% and shifts atoms by up to 0.07 Å, which is averaged out in the structure that is given."]}, "run_times": {"this_property": ["HSE06 single point with band energies, 2 runs (9 atoms, 3×3×3 k-mesh, bands at 8 k-points, spin-polarised): 15 to 20 min each on 16 vCPUs (Intel Xeon).", "PBEsol+U single point, 2 runs (9 atoms, 8 k-points, spin-polarised): 16 s to 1.9 min each on 4 vCPUs (Intel Xeon).", "PBEsol+U search for the lowest filling of the orbitals (9 atoms, 8 k-points, spin-polarised, light settings): 1.7 min on 4 vCPUs (AMD EPYC).", "r²SCAN+U single point with independent-particle optics, 2 runs (9 atoms, 120 k-points, spin-polarised): 2.3 min (1 k-point for the optics, 33 empty bands) and 16 min (75 empty bands, k·p interpolation between the k-points) on 16 vCPUs (Intel Xeon).", "Together these used 15 vCPU-hours."]}}